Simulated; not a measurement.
{"formula": "Ca3La3(BO3)5", "space_group": "P6_3mc", "property": "elastic stiffness", "method": {"name": "r²SCAN, from the stresses under strains of about 1% with the atoms relaxed, at 0 K", "program": "dft", "known_error": "In our tests of r²SCAN on semiconductors and insulators without moments, the bulk modulus was typically 6% from the measured one (167 crystals), and the shear modulus 4%, mostly too high (57)."}, "notes": ["The constants are the independent ones, in Voigt's notation, with x along a and y in the plane of a and b.", "The first three moduli are a polycrystal's, as Hill's means of Reuss's and Voigt's bounds, and they give the sound speeds and the Debye temperature. The hydrostatic bulk modulus is a single crystal's, in the limit of zero pressure. The minimum conductivity is Cahill's estimate of what vibrations alone would carry in the same solid fully disordered, at high temperature, and isn't the crystal's.", "An elastically stable crystal can still have unstable vibrations.", "The remaining notes are on the crystal's structure and ground state.", "The gap in r²SCAN is typically 20 to 30% too narrow, by our tests."], "values": {"bulk_modulus_GPa": 121, "shear_modulus_GPa": 60.8, "young_modulus_GPa": 156, "poisson_ratio": 0.28, "elastically_stable": true, "elastic_constants_GPa": {"C11": 221, "C12": 88.3, "C13": 70.8, "C33": 192, "C44": 52.7}, "density_g_per_cm3": 4.5, "hydrostatic_bulk_modulus_GPa": 120, "bulk_modulus_bounds_GPa": [120, 122], "shear_modulus_bounds_GPa": [60.3, 61.2], "universal_anisotropy_index": 0.08, "bulk_over_shear_modulus": 1.99, "young_moduli_along_x_y_z_GPa": [175, 175, 160], "linear_compressibilities_along_x_y_z_per_TPa": [2.46, 2.46, 3.39], "longitudinal_sound_speed_km_per_s": 6.7, "transverse_sound_speed_km_per_s": 3.67, "mean_sound_speed_km_per_s": 4.1, "debye_temperature_K": 536, "minimum_lattice_thermal_conductivity_W_per_m_K": 1.5}, "structure": {"cell": {"a": 10.52, "c": 6.393}, "sites": [["Ca", "6c", 0.473, 0.527, 0], ["La", "6c", 0.1563, 0.8437, 0.3202], ["B", "2a", 0, 0, 0.4852], ["B", "2b", "1/3", "2/3", 0.3355], ["B", "6c", 0.1989, 0.8011, 0.7863], ["O", "6c", 0.0754, 0.9246, 0.9786], ["O", "6c", 0.2265, 0.7735, 0.9839], ["O", "6c", 0.4096, 0.5904, 0.3351], ["O", "12d", 0.0724, 0.3738, 0.685]], "relaxed_in": "r²SCAN", "starting_structure": "a measured one from the Crystallography Open Database"}, "ground_state": {"method": "r²SCAN", "program": "dft", "energy_above_hull_meV_per_atom": 0, "magnetic_order": "none"}, "run_times": {"this_property": ["r²SCAN relaxation in a fixed cell for the elastic constants, 5 runs (52 atoms, 45 k-points): from 44 s (3 steps) to 85 s (5 steps) on 16 vCPUs (AMD EPYC), summing to 5.7 min."]}}